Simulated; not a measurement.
{"property": "adsorption energy", "adsorbate": "Ru(EtCp)2", "adsorbate_name": "bis(ethylcyclopentadienyl)ruthenium", "adsorbate_formula": "C14H18Ru", "surface": "a free monolayer of WSe₂", "series": ["Adsorption of compounds of Ru on a free monolayer of WSe₂, changing the ligands", "Adsorption of Ru(EtCp)2 on layered materials, changing the material"], "definition": "The energy of the slab with one adsorbate, less those of the relaxed clean slab and the free adsorbate, so that a negative one means binding. It has no zero-point, thermal or spin–orbit term.", "method": "Plane-wave PAW DFT in our DFT code, with a dipole correction and Gaussian smearing of 0.01 eV, extrapolated to none. r²SCAN+rVV10 relaxed the slabs at a cutoff of 570 eV with a shifted 2×2 mesh. rev-vdW-DF2, RPBE-D3, HSE06-D3 and ωB97M-V are self-consistent single points on those structures, at 510 eV (570 for ωB97M-V). D3 is the dftd3 library's, with zero damping for RPBE and Becke–Johnson damping for HSE06. VASP 6.6.1 repeated the main single points at 600 eV, from two starts of the spins and with a free moment. The free adsorbate is in a box, at Γ, relaxed from a conformer that the learned potential OrbMol chose. Our DFT code's cutoffs are the middle of a smooth edge, and its single points have its search for lower electronic states. The slab's runs have no spin, and that with the adsorbate was tested for a magnetic state.", "slab": "The sheet has the bulk crystal's lattice, and one atom is held so that it can't drift. Its cell has 32 Se and 16 W, and one adsorbate on one side, which is 0.66 per nm².", "search": "The learned potential PET-MAD with D3 and another learned potential proposed poses from 240 starts and 48 further moves. DFT took a few steps in 14 trials, and went on to relax 4. The search was for the whole molecule, and didn't look for its reactions, whose products may lie much lower. A further search with PET-MAD, from 80 more starts, let the molecule's ligands slip on its metal, and DFT's trials include its best whole poses. Starts were put in contact, so a barrier may lie between the gas and a structure here.", "known_errors": "Against 9 measured energies of hydrocarbons, N₂ and CO on graphite or graphene, r²SCAN+rVV10 passed our check. It missed them by 0.01 eV on average (3% of their mean), and changes between like cases by 0.02 eV (7%). The other methods' errors in the energies were 6% in rev-vdW-DF2 and 6% in RPBE-D3. None of those adsorbates had Ru, so this case counts as unchecked. In 76 adsorptions of molecules on silicon and, less often, its oxide and nitride, mostly weak ones, the mean differences from our values corrected to CCSD(T) were 8% (0.05 eV) for r²SCAN+rVV10, 10% for rev-vdW-DF2, 12% for ωB97M-V, 15% for RPBE-D3 and 17% for HSE06-D3. In 70 random cases, two searches that were at least as thorough as this one differed by over 0.05 eV in five (by up to 1.2 eV, or about 50%), and in a sixth only one of them found a minimum with the molecule whole. So a lower structure is missed in a few per cent or more. In 25 cases, 1.3 to 2 times the area moved the energy by 0.02 eV on average (1%), and 0.19 at most. In 27 cases on nine crystalline faces, a slab half as thick again moved it by 0.01 eV on average (1%) and 0.08 at most, but on rutile TiO₂(110) the thickness moved it by up to 0.3 eV (12%).", "adsorption_energy_eV": {"r²SCAN+rVV10": -0.67, "rev-vdW-DF2": -0.63, "RPBE-D3": -0.81, "HSE06-D3": -1.07, "ωB97M-V": -0.84, "r²SCAN+rVV10 in VASP": -0.67}, "agreement": "The 5 functionals agree on the sign. They span 0.44 eV, or 66% of r²SCAN+rVV10's value.", "log10_of_the_desorption_rate_per_s": {"about": "Only an estimate, which takes the binding energy for the barrier. Its prefactor of 1e16 per second is assumed, and could be off by two or three powers of ten. Each 0.1 eV of error in the energy is about another, and r²SCAN+rVV10 mostly binds too strongly, so the true rate is probably higher, and may lie outside the range. A reaction may come first.", "150 °C": {"r²SCAN+rVV10": 8, "range_over_the_functionals": [3, 8]}, "300 °C": {"r²SCAN+rVV10": 10, "range_over_the_functionals": [7, 10]}}, "in_r²SCAN+rVV10": {"geometry": {"about": "A bond here is a distance within 0.4 Å of the sum of two covalent radii, or 0.3 Å with H.", "binding": "No atom of it is within bonding distance of the surface, and it has no ordinary hydrogen bond.", "pair_that_comes_nearest_to_a_bond_ang": {"adsorbate H to surface Se": 2.81}, "height_of_its_lowest_C_over_the_outermost_Se_ang": 3.37, "largest_move_in_the_slab_but_for_H_ang": {"Se": 0.01}, "shortest_distance_to_its_periodic_images_ang": 5.38}, "parts_of_the_energy_eV": {"straining_the_slab": 0.0, "straining_the_adsorbate": 0.02, "between_its_periodic_images_without_the_slab": -0.01, "joining_the_two_in_those_shapes": -0.68}, "rVV10's_term_within_the_whole_eV": -0.57, "bader_charges_e": {"net_on_the_adsorbate's_atoms": -0.03}, "dipole_of_the_free_adsorbate_debye": 0.55, "shift_of_the_vacuum_level_on_adsorption_eV": -0.05, "structure": {"about": "In Å, from the slab's nearest atom, with z along the outward normal.", "cell_ang": [[13.2, 0.0, 0.0], [-6.6, 11.431, 0.0], [0.0, 0.0, 27.0]], "adsorbate": ["Ru 2.38 -0.31 4.63", "C 3.32 -1.90 3.46", "C 4.33 -1.22 4.22", "C 5.55 -0.56 3.66", "C 6.67 -1.57 3.39", "C 4.00 -1.38 5.60", "C 2.81 -2.16 5.70", "C 2.38 -2.48 4.37", "H 3.28 -1.96 2.39", "H 5.29 -0.05 2.73", "H 5.90 0.20 4.35", "H 6.96 -2.08 4.31", "H 7.55 -1.08 2.98", "H 6.34 -2.34 2.68", "H 4.58 -0.99 6.43", "H 2.31 -2.45 6.61", "H 1.51 -3.05 4.11", "C 2.05 1.67 5.48", "C 2.33 1.81 4.08", "C 3.43 2.60 3.45", "C 4.54 3.02 4.40", "C 1.31 1.11 3.38", "C 0.40 0.54 4.32", "C 0.86 0.89 5.63", "H 2.63 2.08 6.29", "H 3.85 2.01 2.63", "H 3.00 3.49 2.98", "H 4.94 2.15 4.93", "H 4.17 3.73 5.15", "H 5.36 3.50 3.86", "H 1.24 1.02 2.30", "H -0.48 -0.04 4.09", "H 0.39 0.61 6.56"], "nearest_atoms_of_the_slab": ["Se 0.00 0.00 0.00", "Se 1.66 2.87 0.00", "Se 4.96 2.87 0.00", "Se 1.65 -2.85 0.01", "Se 6.61 0.01 0.00", "Se 4.96 -2.86 0.00", "Se 3.31 0.01 0.01", "Se 8.26 -2.85 0.01", "Se 3.31 5.72 0.01", "Se 9.91 0.00 0.00"]}}, "orbital_levels_from_the_vacuum_eV": {"about": "A thin slab's edges differ from a thick crystal's, and may be those of either face. An empty level within 1.2 eV of the vacuum is left out.", "r²SCAN+rVV10": {"clean_slab_over_the_whole_zone": {"highest_filled": -5.35, "lowest_empty": -3.65}, "free_adsorbate": {"highest_filled": -4.68}, "clean_slab_on_the_mesh": {"highest_filled": -5.4, "lowest_empty": -3.58}, "with_the_adsorbate_on_the_mesh": {"highest_filled": -4.71, "lowest_empty": -3.53, "shares_of_those_on_the_adsorbate": [1.0, 0.0]}}, "HSE06": {"clean_slab_over_the_whole_zone": {"highest_filled": -5.48, "lowest_empty": -3.44}, "free_adsorbate": {"highest_filled": -5.44}, "clean_slab_on_the_mesh": {"highest_filled": -5.54, "lowest_empty": -3.36}, "with_the_adsorbate_on_the_mesh": {"highest_filled": -5.44, "lowest_empty": -3.34, "shares_of_those_on_the_adsorbate": [1.0, 0.0]}}}, "runs_below": "They are those on the slab with its adsorbate, and any that ran out of memory. The references' had like inputs, and are left out with their warnings. The first steps were stopped after six on purpose, which our DFT code can call a failure.", "run_times": ["run in our DFT code that needed more memory, 3 runs: 72 to 2,558 s each on 8 vCPUs (AMD EPYC, Intel Xeon).", "relaxations with a learned potential, and not DFT (81 atoms): 42 s on one shared H100.", "search for poses with the learned potential PET-MAD-S 1.6.0 and D3, 2 runs (81 atoms): 928 to 985 s each on 16 vCPUs (AMD EPYC).", "r²SCAN+rVV10 first steps from several poses in our DFT code, 4 runs (81 atoms): 686 to 2,344 s each on 8 vCPUs (AMD EPYC, Intel Xeon).", "r²SCAN+rVV10 relaxation in our DFT code, 4 runs (81 atoms): 89 to 494 s each on 8 vCPUs (AMD EPYC, Intel Xeon).", "r²SCAN+rVV10 single point in our DFT code, 2 runs (81 atoms): 575 to 1,309 s each on 16 vCPUs (AMD EPYC).", "rev-vdW-DF2 and RPBE single points in our DFT code (81 atoms): 124 s on 8 vCPUs (AMD EPYC).", "HSE06 single point in our DFT code (81 atoms): 1,158 s on 16 vCPUs (AMD EPYC).", "run in our DFT code that needed more memory: 2,456 s on 16 vCPUs (AMD EPYC).", "ωB97M-V single point in our DFT code (81 atoms): 2,408 s on 32 vCPUs (AMD EPYC)."]}